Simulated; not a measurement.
{"formula": "Y5Pd4Ag", "space_group": "P4/mmm", "property": "optical response and colour of a metal", "method": {"name": "r²SCAN", "program": "dft", "known_error": "In our tests on 21 metals, its reflectance near 633 nm missed the measured one by 4 percentage points in the median, but by 19 to 28 in copper, TiN and AuAl₂, and in an earlier test by 38 in VN."}, "notes": ["The spectrum is that of independent particles, without local fields or spin–orbit coupling. The free electrons' damping isn't calculated, but taken as 0.1 eV. The transitions between bands are smeared by 0.1 eV, and their lifetimes, which would smooth peaks and dips, are left out.", "A reflectance is a flat surface's at normal incidence, and the colour is that of its mirror reflection in daylight. They and ε are means over polarisations. The film is free-standing and has that mean ε, and the sunlight is AM1.5G. The sphere is far smaller than the wavelength, and a value for a range is a mean over photon energy.", "The lowest plasmon is taken as the first energy at which ε₁ rises through zero with an ε₂ under 2, or under 5 if that zero is sharp. The strongest peak of energy loss can lie far higher. Over 8 eV ε₁ often grazes zero, so the plasmon can be many eV wide, and another zero could have counted. Its energy hasn't been tested against measurement."], "structure": {"cell": {"a": 3.513, "c": 17.734}, "sites": [["Y", "1a", 0, 0, 0], ["Y", "2g", 0, 0, 0.1965], ["Y", "2g", 0, 0, 0.3924], ["Pd", "2h", 0.5, 0.5, 0.0983], ["Pd", "2h", 0.5, 0.5, 0.2961], ["Ag", "1d", 0.5, 0.5, 0.5]], "relaxed_in": "r²SCAN", "starting_structure": "a calculated one from the Alexandria database"}, "values": {"unscreened_plasma_energy_of_free_electrons_eV": 5.57, "polarisation_of_plasmon_and_onset": "none, as they are those of the mean ε", "lowest_plasmon_eV": 11.1, "interband_onset_eV": null, "reflectance_percent": {"450 nm": 33, "550 nm": 46, "633 nm": 57, "650 nm": 60}, "permittivity_at_633_nm": {"ε1": -5.4, "ε2": 7.6}, "interband_ε2": {"0.5 eV": 24, "0.75 eV": 8.9, "1 eV": 7.0, "1.25 eV": 9.4, "1.5 eV": 11, "2 eV": 7.1, "3 eV": 4.9, "5 eV": 10}, "plasmonic_quality_−ε1/ε2_at_633_nm": 0.71, "colour_CIELAB": {"L*": 74, "a*": 4, "b*": 17, "C*": 17}, "sunlight_absorbed_by_an_opaque_piece_percent": 39, "daylight_through_a_10_nm_film_percent": 51, "width_of_hyperbolic_range_eV": 0.0, "absorption_of_a_small_sphere_in_water_um2_per_um3": {"400 to 700 nm": 34, "700 to 1350 nm": 8.0}, "mean_interband_ε2_from_800_to_2500_nm": 10}, "ground_state": {"method": "r²SCAN", "program": "dft", "energy_above_hull_meV_per_atom": 29, "magnetic_order": "none"}, "notes_on_the_results": {"notes": ["The mean ε₁ first rises through zero at 2.76 eV, but with an ε₂ of 5.6 that is too damped to count as a plasmon. The lowest zero that is sharp, or has little loss, is the plasmon at 11.10 eV.", "Up to 8 eV, the mean ε₂ of the transitions between bands has local peaks of 11 at 1.5 eV and 10 at 4.9 eV. It is already over 1 at 0.3 eV, the lowest energy that is looked at, so no onset is given. A clear window, in which it stays under 1 just above the plasmon, is looked for only where the plasmon lies under 5 eV.", "At 633 nm, depending on the polarisation, it reflects 59% across c and 55% along c, a contrast of 4 points.", "Between 0.5 and 5 eV, a small sphere of it in water absorbs with its most prominent peak at 2.52 eV, where its cross-section for each volume is 39 μm² per μm³ and ε is −1.1 + 5.6i. The sphere's plasmon needs ε₁ near −3.5 and a small ε₂.", "From 2.72 eV to 2.97 eV, ε₁ is negative for one polarisation and positive for another, and that is the widest of several such stretches. But to count as hyperbolic it has to be larger in size than ε₂ in both, and no such range is 0.05 eV wide. Within that stretch it comes nearest at 2.79 eV, where ε is 0.36 + 5.3i across c and −0.42 + 6.1i along c."]}, "run_times": {"this_property": ["r²SCAN single point with independent-particle optics (10 atoms, 288 k-points, 186 bands, k·p interpolation between the k-points): 2.8 min on 4 vCPUs (AMD EPYC)."]}}